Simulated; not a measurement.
{"formula": "Cs3Li2NpBr9", "space_group": "P-3m1", "property": "electric field gradients and quadrupole couplings", "method": {"name": "r²SCAN+U (U = 1 eV on Np)", "program": "dft", "known_error": "In our tests on 74 crystals, none a known magnet or with a U, 83 quadrupole couplings lay typically 10% from the measured ones, but small ones can be far off, and in four salts with nearly degenerate d orbitals Fe's Mössbauer splittings were mostly 1.6 to 3 times too large."}, "notes": ["The gradients are for atoms at rest. Vzz is the tensor's principal value of largest size. A coupling is the size of eQVzz/h, for the isotope's tabulated quadrupole moment Q (Stone, IAEA, INDC(NDS)-0833, 2021). A site's number counts its element's sites in the structure's order.", "Spin–orbit coupling is left out, which can move the gradients at and beside Np. In our tests it moved some heavy elements' by next to nothing, and Bi's in Bi₂Se₃ by over half.", "The gradients are those of the magnetic state, whose order, uneven filling of the orbitals or slight distortion can give a site a gradient or an asymmetry that the structure's symmetry forbids. Where it makes a site's atoms differ, the largest is given. An NQR line leaves out the hyperfine field of that order, which would split it.", "The remaining notes are on the crystal's structure and ground state.", "The ground state's moments on neptunium are the spins alone, without the orbital moments that spin–orbit coupling brings. The real moments on neptunium, and their order, may be quite different, or they may vanish.", "r²SCAN+U can choose the wrong magnetic order, or give one to a crystal that really has none."], "caution": "The crystal's structure or ground state is in some doubt; see the notes after the results.", "values": {"sites": {"Cs1": {"Vzz_1e21_V_per_m2": 3.96, "asymmetry": 0.0, "isotope": "133Cs", "quadrupole_coupling_size_MHz": 0.328, "highest_NQR_line_MHz": 0.07}, "Cs2": {"Vzz_1e21_V_per_m2": -1.04, "asymmetry": 0.0, "isotope": "133Cs", "quadrupole_coupling_size_MHz": 0.086, "highest_NQR_line_MHz": 0.019}, "Li": {"Vzz_1e21_V_per_m2": 0.121, "asymmetry": 0.0, "isotope": "7Li", "quadrupole_coupling_size_MHz": 0.117, "highest_NQR_line_MHz": 0.058}, "Np": {"Vzz_1e21_V_per_m2": null}, "Br1": {"Vzz_1e21_V_per_m2": 7.07, "asymmetry": 0.26, "Vzz_axis": "towards a neighbouring Li", "isotope": "79Br", "quadrupole_coupling_size_MHz": 52.8, "highest_NQR_line_MHz": 26.7}, "Br2": {"Vzz_1e21_V_per_m2": 10.8, "asymmetry": 0.02, "Vzz_axis": "towards a neighbouring Np", "isotope": "79Br", "quadrupole_coupling_size_MHz": 80.8, "highest_NQR_line_MHz": 40.4}}}, "structure": {"cell": {"a": 7.868, "c": 9.805}, "sites": [["Cs", "1a", 0, 0, 0], ["Cs", "2d", "1/3", "2/3", 0.3063], ["Li", "2d", "1/3", "2/3", 0.8988], ["Np", "1b", 0, 0, 0.5], ["Br", "3e", 0.5, 0, 0], ["Br", "6i", 0.1662, 0.8338, 0.6619]], "relaxed_in": "r²SCAN+U (U = 1 eV on Np)", "starting_structure": "a calculated one from the Alexandria database"}, "ground_state": {"method": "r²SCAN+U", "program": "dft", "energy_above_hull_meV_per_atom": 17, "magnetic_order": "antiferromagnetic", "kind_of_order_is_decided_in_this_method": false}, "notes_on_the_results": {"notes": ["In 10²¹ V/m², Vzz comes out as +1.06 (asymmetry 0.01) at Np. That isn't given as a value, since the f shell may be partly filled, and this calculation can't be relied on for which of its orbitals are filled.", "By Löwdin's projections, Br1's p orbital along the axis of Vzz holds 1.88 electrons, and the two across it 1.88 each on average; Br2's p orbital along the axis of Vzz holds 1.70 electrons, and the two across it 1.81 each on average. These counts move charge from anions to cations, so they compare only between sites with like neighbours, and to about 0.03 electron. In our tests an imbalance of under 0.2 electron followed the gradient poorly.", "The remaining notes are on the crystal's structure and ground state.", "The magnetic order is undecided, since the lowest states are too close to rank with confidence. The spins lie 7.9 Å or more apart and hardly couple, so they would be paramagnetic at all but the lowest temperatures.", "The electrons with a U may settle in several states, and this is the lowest that a search found in this cell."]}, "run_times": {"this_property": ["r²SCAN+U single point with electric field gradients (30 atoms, 72 k-points, spin-polarised): 81 s on 16 vCPUs (Intel Xeon).", "r²SCAN+U single point (30 atoms, 72 k-points, spin-polarised): 2.8 min on 16 vCPUs (Intel Xeon).", "Together these used 66 vCPU-minutes."]}}